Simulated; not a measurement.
{"material": "amorphous Si₉₁B₉ oxynitride with 71% N", "nominal_atomic_percent": {"B": 3.68, "N": 41.94, "O": 17.13, "Si": 37.25}, "how_its_cells_were_made": "The learned potential PET-MAD-S 1.6 cooled 6 melts of about 99 atoms (starting temperature 3700 to 4400 K) at 100 to 120 K/ps, with its pressure corrected to DFT's, to 45% of their starting temperature, and then to 300 K in a few ps. VASP, in r²SCAN+rVV10 without spin, then relaxed each glass's atoms and volume at 0 K. Springs kept the hot anions from pairing. So fast a quench leaves more disorder than a real glass has, and the composition may really crystallise or unmix.", "caution": "Some of these results are doubtful; see the notes after them.", "cell": "Number 2 of 6. One cell's values scatter about the glass's.", "atoms_in_the_cell": {"B": 3, "N": 41, "O": 17, "Si": 37}, "structure": {"method": "A learned potential's quench, last relaxed in r²SCAN+rVV10 by our DFT code.", "cubic_cell_side_angstrom": 10.391, "positions_angstrom": {"B": [[9.32, 3.92, 3.02], [0.0, 4.44, 5.27], [5.9, 5.61, 6.1]], "N": [[8.59, 8.78, 0.37], [6.87, 2.64, 7.34], [4.94, 8.96, 8.06], [4.77, 1.23, 8.55], [2.22, 4.03, 3.07], [9.66, 8.39, 2.99], [1.0, 6.33, 2.13], [7.11, 8.84, 3.68], [9.14, 1.27, 6.84], [8.88, 3.59, 9.08], [4.79, 2.28, 5.72], [0.93, 2.74, 8.17], [6.3, 0.22, 6.04], [2.13, 8.72, 3.52], [0.88, 4.42, 10.13], [4.63, 8.76, 5.02], [7.39, 5.19, 8.14], [9.64, 4.16, 6.53], [2.3, 5.32, 7.78], [5.45, 0.85, 3.28], [1.07, 5.69, 5.19], [5.5, 10.0, 0.43], [4.98, 6.15, 9.05], [0.84, 7.28, 9.83], [9.33, 4.73, 4.08], [9.4, 3.18, 1.97], [6.75, 4.74, 5.33], [9.64, 9.12, 8.16], [1.02, 1.29, 2.72], [4.93, 4.74, 6.75], [4.82, 8.17, 2.56], [7.27, 0.12, 8.64], [3.46, 7.79, 0.31], [6.12, 6.97, 6.56], [3.39, 10.32, 1.66], [0.96, 9.21, 1.3], [1.42, 7.99, 7.1], [6.36, 7.04, 0.95], [7.49, 7.65, 8.99], [3.37, 6.2, 3.71], [0.7, 2.99, 5.13]], "O": [[1.0, 0.12, 6.67], [3.32, 0.07, 6.64], [9.85, 6.32, 7.89], [9.01, 0.47, 1.93], [9.08, 6.08, 0.52], [4.26, 5.26, 1.29], [3.02, 1.63, 4.01], [6.05, 3.39, 9.78], [4.52, 2.17, 0.84], [3.6, 6.92, 6.62], [8.56, 6.97, 5.14], [4.82, 3.58, 3.34], [2.1, 9.61, 9.07], [0.05, 1.65, 0.13], [7.03, 6.2, 3.23], [9.22, 9.44, 5.43], [3.45, 3.55, 9.21]], "Si": [[4.66, 2.55, 9.64], [4.72, 0.9, 6.81], [1.96, 10.24, 2.5], [9.04, 4.93, 7.87], [8.63, 8.4, 4.36], [10.35, 2.59, 6.68], [1.72, 5.58, 3.6], [5.57, 10.14, 9.06], [1.94, 8.49, 10.27], [7.91, 7.19, 0.19], [4.56, 2.13, 4.07], [7.46, 1.05, 7.14], [1.9, 6.45, 6.52], [9.84, 10.11, 6.76], [7.93, 5.61, 4.48], [3.68, 7.93, 3.81], [9.51, 9.38, 1.59], [4.88, 0.8, 1.6], [5.91, 3.47, 6.22], [4.89, 8.15, 6.61], [4.32, 8.96, 1.15], [6.48, 6.6, 8.2], [7.24, 3.6, 8.72], [10.34, 2.99, 9.62], [0.19, 7.69, 8.28], [8.23, 9.19, 9.1], [2.14, 9.62, 7.4], [0.36, 5.92, 0.48], [0.87, 7.95, 2.63], [1.66, 2.53, 3.79], [3.97, 5.62, 7.78], [4.75, 6.5, 0.32], [5.92, 9.9, 4.45], [6.4, 7.58, 2.64], [3.81, 4.74, 2.79], [10.06, 1.69, 1.72], [1.93, 4.01, 8.77]]}}, "density": {"method": "The volume that VASP's r²SCAN+rVV10 gave after the learned potential's quench.", "known_error": "It was 4% from the measured density (root mean square) in 45 oxide glasses and dense films.", "g_per_cm3": 2.84}, "thermal_conductivity": {"method": "Calculated by the harmonic theory of Allen and Feldman, in r²SCAN+rVV10 without spin, by our plane-wave PAW DFT code. That relaxed the cell's atoms again at its volume, to 0.003 eV/Å, and found its force constants by perturbation theory, at 500 eV and Γ. They were interpolated to 4×4×4 wavevectors, with the long-ranged forces of the Born charges. A mode's diffusivity sums its couplings to the others by the heat flux, and we gave that sum's delta function a Gaussian's standard deviation of 1.8 meV, which is four spacings of the lower half of the modes. The modes have Bose–Einstein statistics, and the structure is frozen at every temperature. Anharmonicity, the long free paths of sound waves, any electrons' heat and a film's interfaces are left out.", "known_error": "It usually reads low, and it failed its check on films. For about 55 bulk oxide glasses at room temperature, it gave a median 0.8 of the measured value, and 0.65 to 1.1 for eight in ten. About a quarter of those were measured as diffusivities, which we multiplied by our own heat capacities. For 19 oxide and nitride films the median was 0.8 too, but that range was 0.5 to 1.6, and it predicted the changes between one laboratory's films no better than assuming none. In–Zn and In–Ga–Zn oxides read 0.45 to 0.75, and no oxide of Hf or Zr could be checked. Other temperatures are nearly unchecked, and the cold values can be much lower still, as Si₃N₄'s was at 100 K.", "cautions": ["Some of these results are doubtful; see the notes after them."], "at_300_k_w_per_m_k": 1.25, "along_x_y_and_z_at_300_k_w_per_m_k": [1.3, 1.24, 1.22], "by_temperature_w_per_m_k": {"100 K": 0.462, "150 K": 0.744, "200 K": 0.962, "250 K": 1.13, "300 K": 1.25, "400 K": 1.42, "500 K": 1.53, "600 K": 1.6}, "notes_on_the_results": {"cautions": ["In this cell, halving or doubling the Gaussian changes the value at 100 K by 16%."]}}, "dielectric_response": {"method": "Perturbation theory in r²SCAN+rVV10 by our DFT code, on a shifted 2×2×2 mesh, with the ions' part from the harmonic modes at Γ. One soft mode can dominate that part in a cell.", "known_error": "These weren't themselves checked against measurements. In 356 oxide cells both constants were a median 2% above those of a method in VASP, whose static constant erred by about 25% against measured oxides. That one was 1.6 to 1.8 times too high for five of nine films with much La or Zr, and only 0.4 to 0.6 of the four highest measured constants, those of Nb₂O₅, SrTa₂O₆, LaLuO₃ and a bismuth borate.", "electronic_dielectric_constant": 3.5, "static_dielectric_constant": 7.26, "mean_born_charges_e": {"B": 1.86, "N": -2.3, "O": -1.96, "Si": 3.3}}, "notes_on_the_results": {"caution": ["In this cell, as last relaxed in r²SCAN+rVV10 by our DFT code, boron has only two neighbours within 2 Å at 1 of 3 sites. The learned potential's fast quench often leaves such atoms, which a real glass needn't have. In r²SCAN+rVV10, cells with them typically have a harmonic mode at 1,800 to 2,100 cm⁻¹, which cells without them lack."]}, "run_times": ["r²SCAN+rVV10 relaxation, perturbation theory with a field and Allen–Feldman sums in our DFT code (98 atoms): 375 s on 16 vCPUs (AMD EPYC)."]}